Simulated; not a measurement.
{"formula": "CsBSe2", "space_group": "C2/c", "property": "electric field gradients and quadrupole couplings", "method": {"name": "r²SCAN+rVV10", "program": "dft", "known_error": "In our tests on 74 crystals, 83 quadrupole couplings of various elements lay typically 10% from the measured ones, and within 25% four times in five, though small ones can be far off."}, "notes": ["The gradients are for atoms at rest. Vzz is the tensor's principal value of largest size. A coupling is the size of eQVzz/h, for the isotope's tabulated quadrupole moment Q (Stone, IAEA, INDC(NDS)-0833, 2021).", "The remaining notes are on the crystal's structure and ground state.", "The gap in r²SCAN+rVV10 is typically 20 to 30% too narrow, by our tests."], "values": {"sites": {"Cs": {"Vzz_1e21_V_per_m2": 5.53, "asymmetry": 0.28, "isotope": "133Cs", "quadrupole_coupling_size_MHz": 0.459, "highest_NQR_line_MHz": 0.098}, "B": {"Vzz_1e21_V_per_m2": 0.156, "asymmetry": 0.6, "Vzz_axis": "at 52° to its shortest bond (to Se)", "isotope": "11B", "quadrupole_coupling_size_MHz": 0.153, "highest_NQR_line_MHz": 0.081}, "Se": {"Vzz_1e21_V_per_m2": -27.1, "asymmetry": 0.73}}}, "structure": {"cell": {"a": 7.071, "b": 12.513, "c": 5.604, "beta": 113.02}, "sites": [["Cs", "4e", 0, 0.1416, 0.25], ["B", "4e", 0, 0.5006, 0.25], ["Se", "8f", 0.1558, 0.4079, 0.0783]], "relaxed_in": "r²SCAN+rVV10", "starting_structure": "a calculated one from the Open Quantum Materials Database"}, "ground_state": {"method": "r²SCAN+rVV10", "program": "dft", "energy_above_hull_meV_per_atom": 21, "magnetic_order": "none"}, "notes_on_the_results": {"notes": ["By Löwdin's projections, B's p orbital along the axis of Vzz holds 0.77 electrons, and the two across it 0.77 each on average. These counts move charge from anions to cations, so they compare only between sites with like neighbours, and to about 0.03 electron. In our tests an imbalance of under 0.2 electron followed the gradient poorly."]}, "run_times": {"this_property": ["r²SCAN+rVV10 single point with electric field gradients (8 atoms, 162 k-points): 33 s on 4 vCPUs (Intel Xeon).", "r²SCAN+rVV10 single point (8 atoms, 162 k-points): 38 s on 4 vCPUs (Intel Xeon).", "Together these used 4.7 vCPU-minutes."]}}